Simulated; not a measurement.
{"formula": "RbCO2N5", "space_group": "Cc", "property": "spin–orbit splittings at the band edges", "method": {"name": "r²SCAN with spin–orbit coupling", "program": "dft", "known_error": "In our tests on 11 semiconductors with no atom heavier than tellurium, r²SCAN's split-off energies were typically 5% under the measured ones (in Carrier and Wei, arXiv:cond-mat/0403409), while its gaps are usually too narrow, and its spin splittings have had only one test against measurement (Sakano et al., arXiv:1205.3005)."}, "notes": ["The bands, and so the gap, were made self-consistent with spin–orbit coupling, with no atom moved.", "Coordinates of k are in the reciprocal axes of the conventional cell.", "The remaining notes are on the crystal's structure and ground state.", "The gap in r²SCAN is typically 20 to 30% too narrow, by our tests."], "structure": {"cell": {"a": 12.038, "b": 5.159, "c": 8.805, "beta": 93.95}, "sites": [["Rb", "4a", 0, 0.0562, 0], ["C", "4a", 0.2489, 0.263, 0.7807], ["O", "4a", 0.2253, 0.0967, 0.4252], ["O", "4a", 0.3926, 0.0491, 0.9061], ["N", "4a", 0.1396, 0.4981, 0.1514], ["N", "4a", 0.1413, 0.2935, 0.7396], ["N", "4a", 0.2429, 0.4096, 0.1416], ["N", "4a", 0.2911, 0.0585, 0.8769], ["N", "4a", 0.314, 0.4417, 0.7235]], "relaxed_in": "r²SCAN", "starting_structure": "a measured one from the Crystallography Open Database"}, "values": {"r²SCAN_gap_without_the_coupling_eV": 3.25, "r²SCAN_gap_with_the_coupling_eV": 3.25, "valence_top_at": "near k = (0.87, 0.29, −0.04)", "conduction_bottom_at": "zone-boundary point k = (1, 0, 0)", "valence_spin_splitting_meV": 1, "conduction_spin_splitting_meV": 0, "conduction_spin_splitting_coefficient_α_eV_Å": "under 0.05"}, "ground_state": {"method": "r²SCAN", "program": "dft", "energy_above_hull_meV_per_atom": 626, "magnetic_order": "none"}, "notes_on_the_results": {"notes": ["Without the coupling, neither edge is a threefold level that lies clear of the other bands, so no split-off energy is given.", "Spins at the valence edge: the band's two branches lie 1.5 meV apart. The edge is a valley away from the k-points at which time reversal makes them meet, so it has no linear coefficient.", "Spins at the conduction edge: the band's two branches lie within 1 meV of each other. Near the zone-boundary point k = (1, 0, 0) they have no splitting that is linear in k, or one with a coefficient under 0.05 eV Å."]}, "run_times": {"this_property": ["r²SCAN+SOC single point with band energies (18 atoms, 30 k-points, with a search for the band edges over many further k-points): 54 s on 16 vCPUs (AMD EPYC)."]}}